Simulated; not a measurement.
{"material": "amorphous Al₀.₅Si₀.₅N₁.₁₇ on 4H-SiC", "family": "amorphous insulators on GaN and silicon carbide", "design": {"channel": "4H-SiC", "host": "Al", "guest": "Si", "share": 0.5, "nitrogen": 1}, "what": "one periodic stack of amorphous Al₀.₅Si₀.₅N₁.₁₇ and 4H-SiC(0001), with two interfaces", "formula": "Al30C120H24N78Si150", "method": "Quenched from the melt with the learned potential PET-MAD, and partly relaxed in r²SCAN with the channel's inner planes held. The barriers use this stack's line-up, HSE06 edges for the channel, and dielectric-dependent PBE0 edges for the vibrating glass. The channel is two mirrored halves, whose backs are capped with hydrogen and face each other across a gap.", "check_against_measurements": {"summary": "Barriers for holes were compared with 18 photoemission values from three groups, mostly of simple oxides on GaN. A change of insulator within one group's values was 0.63 eV off, against 1.03 eV for predicting no change, but among the metal oxides alone it was hardly better than predicting no change. Barriers for electrons failed the same check (1.6 eV off, no better than no change), and oxynitrides, the interface's own dipole and the other properties are unchecked.", "properties": {"barrier for holes": {"bar": "missed, with an error in a change of 0.63 eV, where 0.5 was allowed and predicting no change gives 1.03", "least_change_taken_as_resolved": "0.65 eV"}}, "failed": {"barrier for electrons": "an error in a change of 1.63 eV, against a bar of 0.50 and 1.60 for predicting no change"}}, "known_limit": "Against 12 measured cases on GaN and SiC, ten of this method's conduction edges were within about 0.8 eV, as often high as low. MgO's was about 3 eV too low, and that of an oxide of Al and Ti 1.5 eV too high. So a change in the barrier for electrons between insulators was no better than predicting none.", "caveats": ["By our own rule, a cell is partly crystallised if its cations' strongest Bragg peak is over half a perfect crystal's. Glassy ones have 0.15 to 0.4 of it, and some lie between.", "The hybrid's gaps of these glasses can miss those of real films by about 2 eV either way. Silica's is 9.9 eV against a measured 8.9 (Afanas'ev and Stesmans, 2000), and MgO's barriers on GaN are 2.3 eV for holes and 0.1 for electrons, against a measured 1.2 and 2.8 (Supardan and colleagues, 2019)."], "quench_ps": 13.8, "partly_crystallised": false, "strongest_bragg_peak_of_the_cations": 0.276, "barriers_ev": {"electrons": 1.356, "holes": -0.23}, "r2scan_gap_at_one_k_point_ev": 1.647, "largest_force_left_ev_angstrom": 0.13, "structure_from_learned_potential": {"lattice_angstrom": [[9.228, 5.328, 0.0], [-9.228, 5.328, 0.0], [0.0, 0.0, 45.276]], "sites_fractional": [["Si", 0.0059, 0.506, 0.6056], ["Si", 0.1775, 0.8344, 0.6045], ["Si", 0.0082, 0.0017, 0.6069], ["Si", 0.1718, 0.3332, 0.6059], ["Si", 0.3372, 0.6674, 0.6059], ["Si", 0.337, 0.1696, 0.6037], ["Si", 0.5086, 0.5128, 0.6065], ["Si", 0.6656, 0.8378, 0.6069], ["Si", 0.5062, 0.008, 0.6034], ["Si", 0.6755, 0.3506, 0.6058], ["Si", 0.8461, 0.6849, 0.605], ["Si", 0.8351, 0.1737, 0.6071], ["C", 0.1714, 0.6669, 0.591], ["C", 0.3379, 0.0047, 0.5904], ["C", 0.1697, 0.1686, 0.5912], ["C", 0.3384, 0.5018, 0.5918], ["C", 0.5015, 0.8366, 0.591], ["C", 0.5044, 0.342, 0.5927], ["C", 0.6727, 0.6752, 0.5919], ["C", 0.8374, 0.0039, 0.594], ["C", 0.6723, 0.1788, 0.5912], ["C", 0.8416, 0.5119, 0.5918], ["C", 0.0116, 0.841, 0.591], ["C", 0.0043, 0.3371, 0.5927], ["Si", 0.1674, 0.6663, 0.5495], ["Si", 0.3337, 0.0004, 0.5491], ["Si", 0.1665, 0.1667, 0.5496], ["Si", 0.3344, 0.5001, 0.5499], ["Si", 0.5001, 0.8334, 0.5497], ["Si", 0.5008, 0.335, 0.5499], ["Si", 0.6672, 0.6682, 0.5499], ["Si", 0.8338, 0.0006, 0.5508], ["Si", 0.6679, 0.1693, 0.5497], ["Si", 0.8349, 0.5018, 0.5498], ["Si", 0.0017, 0.8346, 0.5495], ["Si", 0.0005, 0.3338, 0.5503], ["C", 0.1667, 0.5, 0.5359], ["C", 0.3333, 0.8333, 0.5359], ["C", 0.1667, 1.0, 0.5359], ["C", 0.3333, 0.3333, 0.5359], ["C", 0.5, 0.6667, 0.5359], ["C", 0.5, 0.1667, 0.5359], ["C", 0.6667, 0.5, 0.5359], ["C", 0.8333, 0.8333, 0.5359], ["C", 0.6667, 1.0, 0.5359], ["C", 0.8333, 0.3333, 0.5359], ["C", 0.0, 0.6667, 0.5359], ["C", 0.0, 0.1667, 0.5359], ["Si", 0.1667, 0.5, 0.494], ["Si", 0.3333, 0.8333, 0.494], ["Si", 0.1667, 1.0, 0.494], ["Si", 0.3333, 0.3333, 0.494], ["Si", 0.5, 0.6667, 0.494], ["Si", 0.5, 0.1667, 0.494], ["Si", 0.6667, 0.5, 0.494], ["Si", 0.8333, 0.8333, 0.494], ["Si", 0.6667, 1.0, 0.494], ["Si", 0.8333, 0.3333, 0.494], ["Si", 0.0, 0.6667, 0.494], ["Si", 0.0, 0.1667, 0.494], ["C", 0.1667, 0.6667, 0.4801], ["C", 0.3333, 0.0, 0.4801], ["C", 0.1667, 0.1667, 0.4801], ["C", 0.3333, 0.5, 0.4801], ["C", 0.5, 0.8333, 0.4801], ["C", 0.5, 0.3333, 0.4801], ["C", 0.6667, 0.6667, 0.4801], ["C", 0.8333, 0.0, 0.4801], ["C", 0.6667, 0.1667, 0.4801], ["C", 0.8333, 0.5, 0.4801], ["C", 0.0, 0.8333, 0.4801], ["C", 0.0, 0.3333, 0.4801], ["Si", 0.1667, 0.6667, 0.4384], ["Si", 0.3333, 0.0, 0.4384], ["Si", 0.1667, 0.1667, 0.4384], ["Si", 0.3333, 0.5, 0.4384], ["Si", 0.5, 0.8333, 0.4384], ["Si", 0.5, 0.3333, 0.4384], ["Si", 0.6667, 0.6667, 0.4384], ["Si", 0.8333, 0.0, 0.4384], ["Si", 0.6667, 0.1667, 0.4384], ["Si", 0.8333, 0.5, 0.4384], ["Si", 0.0, 0.8333, 0.4384], ["Si", 0.0, 0.3333, 0.4384], ["C", 1.0, 0.5, 0.4247], ["C", 0.1667, 0.8333, 0.4247], ["C", 0.0, 0.0, 0.4247], ["C", 0.1667, 0.3333, 0.4247], ["C", 0.3333, 0.6667, 0.4247], ["C", 0.3333, 0.1667, 0.4247], ["C", 0.5, 0.5, 0.4247], ["C", 0.6667, 0.8333, 0.4247], ["C", 0.5, 1.0, 0.4247], ["C", 0.6667, 0.3333, 0.4247], ["C", 0.8333, 0.6667, 0.4247], ["C", 0.8333, 0.1667, 0.4247], ["Si", 1.0, 0.5, 0.3828], ["Si", 0.1667, 0.8333, 0.3828], ["Si", 0.0, 0.0, 0.3828], ["Si", 0.1667, 0.3333, 0.3828], ["Si", 0.3333, 0.6667, 0.3828], ["Si", 0.3333, 0.1667, 0.3828], ["Si", 0.5, 0.5, 0.3828], ["Si", 0.6667, 0.8333, 0.3828], ["Si", 0.5, 1.0, 0.3828], ["Si", 0.6667, 0.3333, 0.3828], ["Si", 0.8333, 0.6667, 0.3828], ["Si", 0.8333, 0.1667, 0.3828], ["C", 0.1667, 0.6667, 0.3689], ["C", 0.3333, 0.0, 0.3689], ["C", 0.1667, 0.1667, 0.3689], ["C", 0.3333, 0.5, 0.3689], ["C", 0.5, 0.8333, 0.3689], ["C", 0.5, 0.3333, 0.3689], ["C", 0.6667, 0.6667, 0.3689], ["C", 0.8333, 0.0, 0.3689], ["C", 0.6667, 0.1667, 0.3689], ["C", 0.8333, 0.5, 0.3689], ["C", 0.0, 0.8333, 0.3689], ["C", 0.0, 0.3333, 0.3689], ["H", 0.1667, 0.6667, 0.3453], ["H", 0.3333, 0.0, 0.3453], ["H", 0.1667, 0.1667, 0.3453], ["H", 0.3333, 0.5, 0.3453], ["H", 0.5, 0.8333, 0.3453], ["H", 0.5, 0.3333, 0.3453], ["H", 0.6667, 0.6667, 0.3453], ["H", 0.8333, 0.0, 0.3453], ["H", 0.6667, 0.1667, 0.3453], ["H", 0.8333, 0.5, 0.3453], ["H", 0.0, 0.8333, 0.3453], ["H", 0.0, 0.3333, 0.3453], ["Si", 0.9991, 0.5008, 0.0012], ["Si", 0.1636, 0.8347, 0.0005], ["Si", 0.9992, 0.0044, 0.9997], ["Si", 0.17, 0.3367, 0.9999], ["Si", 0.3381, 0.6737, 0.0007], ["Si", 0.3346, 0.1721, 0.9996], ["Si", 0.5032, 0.5073, 0.0001], ["Si", 0.6745, 0.8446, 0.9994], ["Si", 0.4956, 1.0, 0.9967], ["Si", 0.6665, 0.3365, 0.9992], ["Si", 0.8328, 0.668, 0.0005], ["Si", 0.8362, 0.1704, 0.0001], ["C", 0.1676, 0.6697, 0.0138], ["C", 0.3322, 0.0023, 0.0129], ["C", 0.1683, 0.1694, 0.0139], ["C", 0.337, 0.5059, 0.0141], ["C", 0.5034, 0.8399, 0.0131], ["C", 0.5016, 0.3383, 0.0134], ["C", 0.669, 0.6725, 0.0135], ["C", 0.8365, 0.0057, 0.0149], ["C", 0.6637, 0.1677, 0.012], ["C", 0.8324, 0.5007, 0.0144], ["C", 0.9989, 0.8354, 0.0136], ["C", 0.0025, 0.337, 0.0142], ["Si", 0.1669, 0.6671, 0.0558], ["Si", 0.3333, 0.0004, 0.0552], ["Si", 0.1669, 0.167, 0.0555], ["Si", 0.3343, 0.5012, 0.0557], ["Si", 0.5009, 0.8351, 0.0552], ["Si", 0.5003, 0.3342, 0.0555], ["Si", 0.667, 0.6678, 0.0555], ["Si", 0.8339, 0.0009, 0.0559], ["Si", 0.6655, 0.1664, 0.0548], ["Si", 0.8328, 0.4995, 0.0559], ["Si", 0.9999, 0.8338, 0.0556], ["Si", 0.0004, 0.3338, 0.0557], ["C", 0.1667, 0.5, 0.0694], ["C", 0.3333, 0.8333, 0.0694], ["C", 0.1667, 1.0, 0.0694], ["C", 0.3333, 0.3333, 0.0694], ["C", 0.5, 0.6667, 0.0694], ["C", 0.5, 0.1667, 0.0694], ["C", 0.6667, 0.5, 0.0694], ["C", 0.8333, 0.8333, 0.0694], ["C", 0.6667, 1.0, 0.0694], ["C", 0.8333, 0.3333, 0.0694], ["C", 0.0, 0.6667, 0.0694], ["C", 0.0, 0.1667, 0.0694], ["Si", 0.1667, 0.5, 0.1112], ["Si", 0.3333, 0.8333, 0.1112], ["Si", 0.1667, 1.0, 0.1112], ["Si", 0.3333, 0.3333, 0.1112], ["Si", 0.5, 0.6667, 0.1112], ["Si", 0.5, 0.1667, 0.1112], ["Si", 0.6667, 0.5, 0.1112], ["Si", 0.8333, 0.8333, 0.1112], ["Si", 0.6667, 1.0, 0.1112], ["Si", 0.8333, 0.3333, 0.1112], ["Si", 0.0, 0.6667, 0.1112], ["Si", 0.0, 0.1667, 0.1112], ["C", 0.1667, 0.6667, 0.1252], ["C", 0.3333, 0.0, 0.1252], ["C", 0.1667, 0.1667, 0.1252], ["C", 0.3333, 0.5, 0.1252], ["C", 0.5, 0.8333, 0.1252], ["C", 0.5, 0.3333, 0.1252], ["C", 0.6667, 0.6667, 0.1252], ["C", 0.8333, 0.0, 0.1252], ["C", 0.6667, 0.1667, 0.1252], ["C", 0.8333, 0.5, 0.1252], ["C", 0.0, 0.8333, 0.1252], ["C", 0.0, 0.3333, 0.1252], ["Si", 0.1667, 0.6667, 0.1668], ["Si", 0.3333, 0.0, 0.1668], ["Si", 0.1667, 0.1667, 0.1668], ["Si", 0.3333, 0.5, 0.1668], ["Si", 0.5, 0.8333, 0.1668], ["Si", 0.5, 0.3333, 0.1668], ["Si", 0.6667, 0.6667, 0.1668], ["Si", 0.8333, 0.0, 0.1668], ["Si", 0.6667, 0.1667, 0.1668], ["Si", 0.8333, 0.5, 0.1668], ["Si", 0.0, 0.8333, 0.1668], ["Si", 0.0, 0.3333, 0.1668], ["C", 1.0, 0.5, 0.1806], ["C", 0.1667, 0.8333, 0.1806], ["C", 0.0, 0.0, 0.1806], ["C", 0.1667, 0.3333, 0.1806], ["C", 0.3333, 0.6667, 0.1806], ["C", 0.3333, 0.1667, 0.1806], ["C", 0.5, 0.5, 0.1806], ["C", 0.6667, 0.8333, 0.1806], ["C", 0.5, 1.0, 0.1806], ["C", 0.6667, 0.3333, 0.1806], ["C", 0.8333, 0.6667, 0.1806], ["C", 0.8333, 0.1667, 0.1806], ["Si", 1.0, 0.5, 0.2224], ["Si", 0.1667, 0.8333, 0.2224], ["Si", 0.0, 0.0, 0.2224], ["Si", 0.1667, 0.3333, 0.2224], ["Si", 0.3333, 0.6667, 0.2224], ["Si", 0.3333, 0.1667, 0.2224], ["Si", 0.5, 0.5, 0.2224], ["Si", 0.6667, 0.8333, 0.2224], ["Si", 0.5, 1.0, 0.2224], ["Si", 0.6667, 0.3333, 0.2224], ["Si", 0.8333, 0.6667, 0.2224], ["Si", 0.8333, 0.1667, 0.2224], ["C", 0.1667, 0.6667, 0.2364], ["C", 0.3333, 0.0, 0.2364], ["C", 0.1667, 0.1667, 0.2364], ["C", 0.3333, 0.5, 0.2364], ["C", 0.5, 0.8333, 0.2364], ["C", 0.5, 0.3333, 0.2364], ["C", 0.6667, 0.6667, 0.2364], ["C", 0.8333, 0.0, 0.2364], ["C", 0.6667, 0.1667, 0.2364], ["C", 0.8333, 0.5, 0.2364], ["C", 0.0, 0.8333, 0.2364], ["C", 0.0, 0.3333, 0.2364], ["H", 0.1667, 0.6667, 0.26], ["H", 0.3333, 0.0, 0.26], ["H", 0.1667, 0.1667, 0.26], ["H", 0.3333, 0.5, 0.26], ["H", 0.5, 0.8333, 0.26], ["H", 0.5, 0.3333, 0.26], ["H", 0.6667, 0.6667, 0.26], ["H", 0.8333, 0.0, 0.26], ["H", 0.6667, 0.1667, 0.26], ["H", 0.8333, 0.5, 0.26], ["H", 0.0, 0.8333, 0.26], ["H", 0.0, 0.3333, 0.26], ["N", 0.8416, 0.1685, 0.9627], ["Al", 0.173, 0.4755, 0.6604], ["N", 0.7393, 0.9692, 0.791], ["Al", 0.6107, 0.8557, 0.7196], ["N", 0.0444, 0.754, 0.688], ["Al", 0.3797, 0.3066, 0.8234], ["N", 0.3617, 0.0219, 0.6919], ["Si", 0.1168, 0.518, 0.7809], ["N", 0.0834, 0.5735, 0.8593], ["Si", 0.3147, 0.8275, 0.945], ["N", 0.9972, 0.5208, 0.7518], ["Al", 0.2071, 0.7289, 0.8371], ["Si", 0.5205, 0.5431, 0.892], ["N", 0.5877, 0.9975, 0.7454], ["Al", 0.7534, 0.1481, 0.7172], ["Si", 0.1817, 0.3796, 0.8902], ["Al", 0.7257, 0.8618, 0.8872], ["N", 0.9672, 0.6274, 0.9109], ["N", 0.1503, 0.4895, 0.9103], ["Al", 0.2565, 0.843, 0.7783], ["N", 0.7444, 0.9597, 0.8504], ["N", 0.0342, 0.1084, 0.8205], ["Si", 0.6573, 0.0091, 0.6569], ["N", 0.0401, 0.0034, 0.6451], ["Al", 0.4939, 0.3337, 0.6585], ["Si", 0.6322, 0.2195, 0.8185], ["N", 0.278, 0.4125, 0.8232], ["Al", 0.4327, 0.8103, 0.8887], ["Al", 0.0791, 0.7115, 0.7262], ["N", 0.536, 0.6102, 0.798], ["N", 0.5361, 0.7137, 0.9045], ["N", 0.8648, 0.8232, 0.8067], ["Al", 0.549, 0.299, 0.7721], ["N", 0.1958, 0.1677, 0.6959], ["N", 0.7063, 0.7838, 0.7416], ["Si", 0.5677, 0.9419, 0.8441], ["N", 0.6878, 0.8608, 0.9616], ["N", 0.7416, 0.5939, 0.6968], ["N", 0.3547, 0.289, 0.7804], ["N", 0.1903, 0.3556, 0.9629], ["Al", 0.1586, 0.0181, 0.9463], ["N", 0.7396, 0.2661, 0.8501], ["Al", 0.3576, 0.4654, 0.7806], ["N", 0.3314, 0.6384, 0.6437], ["N", 0.9156, 0.9084, 0.6996], ["N", 0.5586, 0.0045, 0.879], ["N", 0.2054, 0.8315, 0.6422], ["Si", 0.6431, 0.0518, 0.7815], ["Al", 0.1563, 0.0161, 0.828], ["Al", 0.823, 0.3426, 0.6618], ["Si", 0.8599, 0.5522, 0.7654], ["Si", 0.8175, 0.7513, 0.7213], ["Si", 0.853, 0.98, 0.8187], ["N", 0.488, 0.2023, 0.9015], ["Al", 0.8554, 0.1703, 0.8818], ["N", 0.5329, 0.024, 0.8151], ["Si", 0.9734, 0.8525, 0.6691], ["N", 0.1504, 0.8221, 0.9601], ["Al", 0.9979, 0.8974, 0.7726], ["N", 0.271, 0.7768, 0.9091], ["N", 0.7933, 0.3425, 0.7031], ["Si", 0.1116, 0.6172, 0.8947], ["N", 0.2433, 0.5082, 0.7569], ["N", 0.5346, 0.5482, 0.8558], ["N", 0.0514, 0.2703, 0.867], ["N", 0.6649, 0.5343, 0.9093], ["Si", 0.4892, 0.6866, 0.6628], ["Si", 0.8436, 0.0197, 0.9477], ["N", 0.952, 0.2072, 0.7177], ["N", 0.1755, 0.3166, 0.6445], ["N", 0.6639, 0.3415, 0.959], ["Al", 0.9906, 0.4001, 0.7203], ["N", 0.999, 0.5045, 0.9618], ["N", 0.1808, 0.0696, 0.9078], ["N", 0.9923, 0.0056, 0.9617], ["Al", 0.9977, 0.9895, 0.8962], ["N", 0.389, 0.1307, 0.7432], ["Si", 0.3514, 0.9942, 0.656], ["N", 0.5358, 0.5332, 0.6475], ["Si", 0.0925, 0.2955, 0.8274], ["N", 0.5076, 0.3257, 0.698], ["Al", 0.4307, 0.6048, 0.8321], ["N", 0.3006, 0.1607, 0.8505], ["Al", 0.3344, 0.3444, 0.9449], ["Al", 0.6835, 0.7747, 0.7813], ["Al", 0.8278, 0.314, 0.9434], ["Al", 0.4945, 0.1683, 0.9417], ["Si", 0.9855, 0.6556, 0.9478], ["Al", 0.5288, 0.7063, 0.9457], ["Si", 0.7159, 0.5746, 0.6595], ["N", 0.8739, 0.5693, 0.8029], ["Si", 0.3292, 0.1776, 0.8867], ["Si", 0.6796, 0.422, 0.7132], ["N", 0.0124, 0.5063, 0.645], ["N", 0.2018, 0.6828, 0.7986], ["Si", 0.6318, 0.1926, 0.884], ["N", 0.3362, 0.1613, 0.6433], ["N", 0.5156, 0.5152, 0.96], ["N", 0.0999, 0.8314, 0.8399], ["N", 0.3417, 0.3781, 0.9018], ["Al", 0.2995, 0.635, 0.7241], ["N", 0.6876, 0.2306, 0.7824], ["N", 0.9336, 0.7305, 0.7476], ["Si", 0.1762, 0.1667, 0.6583], ["N", 0.8562, 0.7158, 0.643], ["Si", 0.2494, 0.1235, 0.7646], ["N", 0.7783, 0.2575, 0.9063], ["N", 0.2726, 0.7992, 0.7389], ["N", 0.8582, 0.0354, 0.9094], ["N", 0.6867, 0.3946, 0.6453], ["Si", 0.671, 0.5092, 0.9463], ["Al", 0.9168, 0.4552, 0.835], ["N", 0.651, 0.0003, 0.6928], ["N", 0.8313, 0.6455, 0.9622], ["Si", 0.3576, 0.1669, 0.7074], ["Si", 0.9307, 0.718, 0.827], ["N", 0.4603, 0.9889, 0.9578], ["N", 0.0805, 0.0629, 0.7497], ["N", 0.6888, 0.4522, 0.7501], ["N", 0.4127, 0.7623, 0.8481], ["N", 0.1428, 0.5584, 0.6952], ["N", 0.507, 0.0147, 0.6412], ["N", 0.6367, 0.8393, 0.645], ["N", 0.1954, 0.9749, 0.7881], ["N", 0.4626, 0.6941, 0.6996], ["Si", 0.1103, 0.6738, 0.6661], ["Al", 0.655, 0.5279, 0.8285], ["Si", 0.8333, 0.6399, 0.8896], ["Si", 0.027, 0.0942, 0.7164], ["N", 0.5651, 0.3373, 0.8159], ["Al", 0.4212, 0.9793, 0.7267], ["N", 0.8195, 0.5894, 0.8535], ["N", 0.8061, 0.173, 0.6445], ["N", 0.8635, 0.8093, 0.8895], ["Al", 0.1712, 0.5027, 0.9494], ["N", 0.3357, 0.1775, 0.9605], ["N", 0.0171, 0.3846, 0.8087], ["N", 0.34, 0.6842, 0.9612]]}, "structure_after_r2scan": {"lattice_angstrom": [[9.228, 5.328, 0.0], [-9.228, 5.328, 0.0], [0.0, 0.0, 45.276]], "sites_fractional": [["Si", 0.0029, 0.4995, 0.6055], ["Si", 0.1742, 0.8282, 0.6046], ["Si", 0.0048, 0.9952, 0.607], ["Si", 0.1695, 0.3266, 0.606], ["Si", 0.3335, 0.661, 0.6058], ["Si", 0.3341, 0.163, 0.6038], ["Si", 0.5062, 0.5063, 0.6064], ["Si", 0.662, 0.8308, 0.6065], ["Si", 0.5036, 0.0021, 0.6034], ["Si", 0.6724, 0.3436, 0.6058], ["Si", 0.8429, 0.6783, 0.605], ["Si", 0.8321, 0.1669, 0.6069], ["C", 0.1683, 0.6615, 0.5909], ["C", 0.3355, 0.9994, 0.5904], ["C", 0.1673, 0.1626, 0.5913], ["C", 0.3362, 0.4964, 0.5917], ["C", 0.4986, 0.8314, 0.5908], ["C", 0.5016, 0.3356, 0.5926], ["C", 0.6703, 0.6692, 0.5916], ["C", 0.835, 0.9983, 0.5939], ["C", 0.6698, 0.1729, 0.5911], ["C", 0.8387, 0.506, 0.5918], ["C", 0.0086, 0.8354, 0.591], ["C", 0.0023, 0.3315, 0.5926], ["Si", 0.1668, 0.6654, 0.5495], ["Si", 0.3333, 0.9995, 0.5491], ["Si", 0.1661, 0.1656, 0.5496], ["Si", 0.3341, 0.4992, 0.55], ["Si", 0.4993, 0.8324, 0.5496], ["Si", 0.5002, 0.334, 0.5499], ["Si", 0.6668, 0.6672, 0.5499], ["Si", 0.8335, 0.9995, 0.5508], ["Si", 0.6674, 0.1684, 0.5497], ["Si", 0.8345, 0.5009, 0.5499], ["Si", 0.0014, 0.8337, 0.5496], ["Si", 0.0002, 0.3328, 0.5503], ["C", 0.1667, 0.5, 0.5359], ["C", 0.3333, 0.8333, 0.5359], ["C", 0.1667, 1.0, 0.5359], ["C", 0.3333, 0.3333, 0.5359], ["C", 0.5, 0.6667, 0.5359], ["C", 0.5, 0.1667, 0.5359], ["C", 0.6667, 0.5, 0.5359], ["C", 0.8333, 0.8333, 0.5359], ["C", 0.6667, 1.0, 0.5359], ["C", 0.8333, 0.3333, 0.5359], ["C", 0.0, 0.6667, 0.5359], ["C", 0.0, 0.1667, 0.5359], ["Si", 0.1667, 0.5, 0.494], ["Si", 0.3333, 0.8333, 0.494], ["Si", 0.1667, 1.0, 0.494], ["Si", 0.3333, 0.3333, 0.494], ["Si", 0.5, 0.6667, 0.494], ["Si", 0.5, 0.1667, 0.494], ["Si", 0.6667, 0.5, 0.494], ["Si", 0.8333, 0.8333, 0.494], ["Si", 0.6667, 1.0, 0.494], ["Si", 0.8333, 0.3333, 0.494], ["Si", 0.0, 0.6667, 0.494], ["Si", 0.0, 0.1667, 0.494], ["C", 0.1667, 0.6667, 0.4801], ["C", 0.3333, 0.0, 0.4801], ["C", 0.1667, 0.1667, 0.4801], ["C", 0.3333, 0.5, 0.4801], ["C", 0.5, 0.8333, 0.4801], ["C", 0.5, 0.3333, 0.4801], ["C", 0.6667, 0.6667, 0.4801], ["C", 0.8333, 0.0, 0.4801], ["C", 0.6667, 0.1667, 0.4801], ["C", 0.8333, 0.5, 0.4801], ["C", 0.0, 0.8333, 0.4801], ["C", 0.0, 0.3333, 0.4801], ["Si", 0.1667, 0.6667, 0.4384], ["Si", 0.3333, 0.0, 0.4384], ["Si", 0.1667, 0.1667, 0.4384], ["Si", 0.3333, 0.5, 0.4384], ["Si", 0.5, 0.8333, 0.4384], ["Si", 0.5, 0.3333, 0.4384], ["Si", 0.6667, 0.6667, 0.4384], ["Si", 0.8333, 0.0, 0.4384], ["Si", 0.6667, 0.1667, 0.4384], ["Si", 0.8333, 0.5, 0.4384], ["Si", 0.0, 0.8333, 0.4384], ["Si", 0.0, 0.3333, 0.4384], ["C", 1.0, 0.5, 0.4247], ["C", 0.1667, 0.8333, 0.4247], ["C", 0.0, 0.0, 0.4247], ["C", 0.1667, 0.3333, 0.4247], ["C", 0.3333, 0.6667, 0.4247], ["C", 0.3333, 0.1667, 0.4247], ["C", 0.5, 0.5, 0.4247], ["C", 0.6667, 0.8333, 0.4247], ["C", 0.5, 1.0, 0.4247], ["C", 0.6667, 0.3333, 0.4247], ["C", 0.8333, 0.6667, 0.4247], ["C", 0.8333, 0.1667, 0.4247], ["Si", 1.0, 0.5, 0.3828], ["Si", 0.1667, 0.8333, 0.3828], ["Si", 0.0, 0.0, 0.3828], ["Si", 0.1667, 0.3333, 0.3828], ["Si", 0.3333, 0.6667, 0.3828], ["Si", 0.3333, 0.1667, 0.3828], ["Si", 0.5, 0.5, 0.3828], ["Si", 0.6667, 0.8333, 0.3828], ["Si", 0.5, 1.0, 0.3828], ["Si", 0.6667, 0.3333, 0.3828], ["Si", 0.8333, 0.6667, 0.3828], ["Si", 0.8333, 0.1667, 0.3828], ["C", 0.1667, 0.6667, 0.3689], ["C", 0.3333, 0.0, 0.3689], ["C", 0.1667, 0.1667, 0.3689], ["C", 0.3333, 0.5, 0.3689], ["C", 0.5, 0.8333, 0.3689], ["C", 0.5, 0.3333, 0.3689], ["C", 0.6667, 0.6667, 0.3689], ["C", 0.8333, 0.0, 0.3689], ["C", 0.6667, 0.1667, 0.3689], ["C", 0.8333, 0.5, 0.3689], ["C", 0.0, 0.8333, 0.3689], ["C", 0.0, 0.3333, 0.3689], ["H", 0.1667, 0.6667, 0.3453], ["H", 0.3333, 0.0, 0.3453], ["H", 0.1667, 0.1667, 0.3453], ["H", 0.3333, 0.5, 0.3453], ["H", 0.5, 0.8333, 0.3453], ["H", 0.5, 0.3333, 0.3453], ["H", 0.6667, 0.6667, 0.3453], ["H", 0.8333, 0.0, 0.3453], ["H", 0.6667, 0.1667, 0.3453], ["H", 0.8333, 0.5, 0.3453], ["H", 0.0, 0.8333, 0.3453], ["H", 0.0, 0.3333, 0.3453], ["Si", 0.9943, 0.4969, 0.0013], ["Si", 0.1594, 0.8301, 0.0004], ["Si", 0.9949, 0.0006, 0.9994], ["Si", 0.1658, 0.3327, 0.0001], ["Si", 0.3336, 0.6689, 0.0007], ["Si", 0.3299, 0.1681, 0.9992], ["Si", 0.4992, 0.503, 0.0003], ["Si", 0.6707, 0.8407, 0.9993], ["Si", 0.4907, 0.9947, 0.9966], ["Si", 0.6621, 0.3321, 0.9992], ["Si", 0.8286, 0.664, 0.0005], ["Si", 0.8325, 0.166, 0.9998], ["C", 0.164, 0.666, 0.0138], ["C", 0.3285, 0.999, 0.0128], ["C", 0.1643, 0.1654, 0.0139], ["C", 0.3334, 0.5024, 0.0143], ["C", 0.4994, 0.8355, 0.0131], ["C", 0.4975, 0.3341, 0.0133], ["C", 0.6653, 0.6692, 0.0136], ["C", 0.8328, 0.002, 0.0148], ["C", 0.6604, 0.1638, 0.0118], ["C", 0.8284, 0.4972, 0.0145], ["C", 0.9956, 0.8321, 0.0135], ["C", 0.9983, 0.3333, 0.0143], ["Si", 0.1663, 0.6665, 0.0557], ["Si", 0.3324, 0.9998, 0.0551], ["Si", 0.1661, 0.1662, 0.0554], ["Si", 0.3338, 0.5007, 0.0557], ["Si", 0.5002, 0.8343, 0.0551], ["Si", 0.4995, 0.3333, 0.0554], ["Si", 0.6664, 0.6672, 0.0555], ["Si", 0.8334, 0.0003, 0.0558], ["Si", 0.6648, 0.1655, 0.0547], ["Si", 0.832, 0.4987, 0.0559], ["Si", 0.9992, 0.8332, 0.0555], ["Si", 0.9997, 0.3331, 0.0557], ["C", 0.1667, 0.5, 0.0694], ["C", 0.3333, 0.8333, 0.0694], ["C", 0.1667, 1.0, 0.0694], ["C", 0.3333, 0.3333, 0.0694], ["C", 0.5, 0.6667, 0.0694], ["C", 0.5, 0.1667, 0.0694], ["C", 0.6667, 0.5, 0.0694], ["C", 0.8333, 0.8333, 0.0694], ["C", 0.6667, 1.0, 0.0694], ["C", 0.8333, 0.3333, 0.0694], ["C", 0.0, 0.6667, 0.0694], ["C", 0.0, 0.1667, 0.0694], ["Si", 0.1667, 0.5, 0.1112], ["Si", 0.3333, 0.8333, 0.1112], ["Si", 0.1667, 1.0, 0.1112], ["Si", 0.3333, 0.3333, 0.1112], ["Si", 0.5, 0.6667, 0.1112], ["Si", 0.5, 0.1667, 0.1112], ["Si", 0.6667, 0.5, 0.1112], ["Si", 0.8333, 0.8333, 0.1112], ["Si", 0.6667, 1.0, 0.1112], ["Si", 0.8333, 0.3333, 0.1112], ["Si", 0.0, 0.6667, 0.1112], ["Si", 0.0, 0.1667, 0.1112], ["C", 0.1667, 0.6667, 0.1252], ["C", 0.3333, 0.0, 0.1252], ["C", 0.1667, 0.1667, 0.1252], ["C", 0.3333, 0.5, 0.1252], ["C", 0.5, 0.8333, 0.1252], ["C", 0.5, 0.3333, 0.1252], ["C", 0.6667, 0.6667, 0.1252], ["C", 0.8333, 0.0, 0.1252], ["C", 0.6667, 0.1667, 0.1252], ["C", 0.8333, 0.5, 0.1252], ["C", 0.0, 0.8333, 0.1252], ["C", 0.0, 0.3333, 0.1252], ["Si", 0.1667, 0.6667, 0.1668], ["Si", 0.3333, 0.0, 0.1668], ["Si", 0.1667, 0.1667, 0.1668], ["Si", 0.3333, 0.5, 0.1668], ["Si", 0.5, 0.8333, 0.1668], ["Si", 0.5, 0.3333, 0.1668], ["Si", 0.6667, 0.6667, 0.1668], ["Si", 0.8333, 0.0, 0.1668], ["Si", 0.6667, 0.1667, 0.1668], ["Si", 0.8333, 0.5, 0.1668], ["Si", 0.0, 0.8333, 0.1668], ["Si", 0.0, 0.3333, 0.1668], ["C", 1.0, 0.5, 0.1806], ["C", 0.1667, 0.8333, 0.1806], ["C", 0.0, 0.0, 0.1806], ["C", 0.1667, 0.3333, 0.1806], ["C", 0.3333, 0.6667, 0.1806], ["C", 0.3333, 0.1667, 0.1806], ["C", 0.5, 0.5, 0.1806], ["C", 0.6667, 0.8333, 0.1806], ["C", 0.5, 1.0, 0.1806], ["C", 0.6667, 0.3333, 0.1806], ["C", 0.8333, 0.6667, 0.1806], ["C", 0.8333, 0.1667, 0.1806], ["Si", 1.0, 0.5, 0.2224], ["Si", 0.1667, 0.8333, 0.2224], ["Si", 0.0, 0.0, 0.2224], ["Si", 0.1667, 0.3333, 0.2224], ["Si", 0.3333, 0.6667, 0.2224], ["Si", 0.3333, 0.1667, 0.2224], ["Si", 0.5, 0.5, 0.2224], ["Si", 0.6667, 0.8333, 0.2224], ["Si", 0.5, 1.0, 0.2224], ["Si", 0.6667, 0.3333, 0.2224], ["Si", 0.8333, 0.6667, 0.2224], ["Si", 0.8333, 0.1667, 0.2224], ["C", 0.1667, 0.6667, 0.2364], ["C", 0.3333, 0.0, 0.2364], ["C", 0.1667, 0.1667, 0.2364], ["C", 0.3333, 0.5, 0.2364], ["C", 0.5, 0.8333, 0.2364], ["C", 0.5, 0.3333, 0.2364], ["C", 0.6667, 0.6667, 0.2364], ["C", 0.8333, 0.0, 0.2364], ["C", 0.6667, 0.1667, 0.2364], ["C", 0.8333, 0.5, 0.2364], ["C", 0.0, 0.8333, 0.2364], ["C", 0.0, 0.3333, 0.2364], ["H", 0.1667, 0.6667, 0.26], ["H", 0.3333, 0.0, 0.26], ["H", 0.1667, 0.1667, 0.26], ["H", 0.3333, 0.5, 0.26], ["H", 0.5, 0.8333, 0.26], ["H", 0.5, 0.3333, 0.26], ["H", 0.6667, 0.6667, 0.26], ["H", 0.8333, 0.0, 0.26], ["H", 0.6667, 0.1667, 0.26], ["H", 0.8333, 0.5, 0.26], ["H", 0.0, 0.8333, 0.26], ["H", 0.0, 0.3333, 0.26], ["N", 0.8371, 0.163, 0.9623], ["Al", 0.169, 0.4643, 0.6605], ["N", 0.7351, 0.9506, 0.7896], ["Al", 0.6044, 0.8383, 0.7194], ["N", 0.0404, 0.7394, 0.6878], ["Al", 0.3696, 0.2789, 0.8231], ["N", 0.3568, 0.0069, 0.692], ["Si", 0.111, 0.4963, 0.7807], ["N", 0.0739, 0.5521, 0.8593], ["Si", 0.3071, 0.8181, 0.9447], ["N", 0.9909, 0.4998, 0.7517], ["Al", 0.1976, 0.7063, 0.8367], ["Si", 0.509, 0.534, 0.8928], ["N", 0.5807, 0.9792, 0.7448], ["Al", 0.7458, 0.1301, 0.7176], ["Si", 0.1765, 0.3796, 0.8903], ["Al", 0.7161, 0.8519, 0.8867], ["N", 0.9559, 0.6185, 0.9106], ["N", 0.1206, 0.4693, 0.9113], ["Al", 0.2482, 0.8195, 0.7781], ["N", 0.7259, 0.9262, 0.8486], ["N", 0.0234, 0.0853, 0.822], ["Si", 0.6533, 0.9984, 0.6569], ["N", 0.0362, 0.9926, 0.6452], ["Al", 0.4886, 0.3244, 0.6588], ["Si", 0.6269, 0.1994, 0.8184], ["N", 0.272, 0.3891, 0.823], ["Al", 0.4217, 0.793, 0.8882], ["Al", 0.0714, 0.6902, 0.7259], ["N", 0.5306, 0.5876, 0.7987], ["N", 0.5314, 0.7087, 0.9046], ["N", 0.8584, 0.8031, 0.8055], ["Al", 0.5418, 0.2792, 0.7725], ["N", 0.1896, 0.1512, 0.6961], ["N", 0.696, 0.762, 0.7412], ["Si", 0.5569, 0.9184, 0.8433], ["N", 0.6824, 0.8556, 0.9614], ["N", 0.7361, 0.5764, 0.6967], ["N", 0.3485, 0.2669, 0.7805], ["N", 0.1835, 0.3493, 0.9633], ["Al", 0.1514, 0.0083, 0.946], ["N", 0.7362, 0.2448, 0.85], ["Al", 0.3507, 0.4431, 0.7811], ["N", 0.3253, 0.6292, 0.6436], ["N", 0.91, 0.8912, 0.6998], ["N", 0.5478, 0.9856, 0.8779], ["N", 0.2026, 0.8225, 0.6421], ["Si", 0.6371, 0.0322, 0.7811], ["Al", 0.1403, 0.9875, 0.8268], ["Al", 0.8176, 0.3306, 0.6619], ["Si", 0.8536, 0.5307, 0.7654], ["Si", 0.8097, 0.732, 0.7213], ["Si", 0.842, 0.9566, 0.8183], ["N", 0.477, 0.1781, 0.9006], ["Al", 0.8607, 0.1761, 0.8829], ["N", 0.5275, 0.0038, 0.8144], ["Si", 0.9701, 0.8395, 0.6693], ["N", 0.1436, 0.8149, 0.9599], ["Al", 0.9904, 0.8746, 0.7718], ["N", 0.2604, 0.7621, 0.909], ["N", 0.7858, 0.3251, 0.7031], ["Si", 0.0964, 0.6023, 0.8945], ["N", 0.2384, 0.487, 0.7569], ["N", 0.5257, 0.5352, 0.8569], ["N", 0.0507, 0.2589, 0.8675], ["N", 0.6548, 0.5244, 0.9096], ["Si", 0.484, 0.6755, 0.6625], ["Si", 0.838, 0.0133, 0.9471], ["N", 0.9449, 0.1894, 0.7177], ["N", 0.1724, 0.3065, 0.6445], ["N", 0.657, 0.335, 0.959], ["Al", 0.984, 0.3811, 0.7201], ["N", 0.9918, 0.4995, 0.962], ["N", 0.1699, 0.0417, 0.9066], ["N", 0.987, 0.9998, 0.9613], ["Al", 0.9886, 0.9797, 0.8945], ["N", 0.3836, 0.1124, 0.7432], ["Si", 0.3478, 0.984, 0.6562], ["N", 0.5316, 0.5238, 0.6472], ["Si", 0.0863, 0.2749, 0.8277], ["N", 0.5003, 0.3109, 0.698], ["Al", 0.4208, 0.5839, 0.8324], ["N", 0.2907, 0.127, 0.8489], ["Al", 0.3281, 0.3415, 0.9447], ["Al", 0.6756, 0.7528, 0.7811], ["Al", 0.8219, 0.3082, 0.9432], ["Al", 0.4876, 0.1605, 0.9416], ["Si", 0.9774, 0.6484, 0.9474], ["Al", 0.5238, 0.6998, 0.9454], ["Si", 0.7118, 0.5629, 0.6595], ["N", 0.8705, 0.5478, 0.8028], ["Si", 0.3146, 0.1182, 0.8843], ["Si", 0.6726, 0.4044, 0.7133], ["N", 0.0086, 0.4963, 0.6448], ["N", 0.1993, 0.6611, 0.7984], ["Si", 0.6243, 0.1721, 0.8835], ["N", 0.3324, 0.1517, 0.6434], ["N", 0.5108, 0.5103, 0.9605], ["N", 0.0892, 0.8065, 0.8393], ["N", 0.3343, 0.3943, 0.9045], ["Al", 0.2928, 0.616, 0.7244], ["N", 0.6807, 0.2113, 0.7821], ["N", 0.9256, 0.7085, 0.7472], ["Si", 0.1716, 0.1556, 0.6587], ["N", 0.8515, 0.7047, 0.643], ["Si", 0.2425, 0.1023, 0.7646], ["N", 0.7681, 0.2482, 0.9065], ["N", 0.2647, 0.7792, 0.7386], ["N", 0.8521, 0.0286, 0.9087], ["N", 0.6818, 0.3848, 0.6451], ["Si", 0.6641, 0.5027, 0.9464], ["Al", 0.9108, 0.4343, 0.8339], ["N", 0.6498, 0.9843, 0.6926], ["N", 0.8247, 0.6394, 0.9622], ["Si", 0.352, 0.151, 0.7077], ["Si", 0.9193, 0.6947, 0.8265], ["N", 0.4524, 0.9806, 0.9576], ["N", 0.0734, 0.0427, 0.7497], ["N", 0.6817, 0.4327, 0.7503], ["N", 0.399, 0.7411, 0.848], ["N", 0.1358, 0.5413, 0.6952], ["N", 0.5046, 0.0078, 0.6413], ["N", 0.6298, 0.8281, 0.6443], ["N", 0.1866, 0.9513, 0.7874], ["N", 0.455, 0.6791, 0.6991], ["Si", 0.1077, 0.6623, 0.6658], ["Al", 0.6388, 0.5086, 0.8295], ["Si", 0.8208, 0.6288, 0.8891], ["Si", 0.0196, 0.0762, 0.7167], ["N", 0.558, 0.3165, 0.8168], ["Al", 0.4123, 0.9601, 0.7269], ["N", 0.8066, 0.5722, 0.8533], ["N", 0.8019, 0.163, 0.6443], ["N", 0.8533, 0.7988, 0.8893], ["Al", 0.1625, 0.4946, 0.9495], ["N", 0.3289, 0.1717, 0.9599], ["N", 0.0118, 0.3636, 0.8086], ["N", 0.3332, 0.6765, 0.9611]]}, "definitions": "The barrier for holes is the channel's valence edge less the insulator's, and that for electrons is the insulator's conduction edge less the channel's. By our own rule, the glass's valence edge passes over one filled level for every 20 anions, which in oxides usually puts it 0.2 to 0.7 eV under the highest, and with nitrogen can put it further. Its conduction edge passes over up to as many empty levels that are spread over fewer than ten atoms.", "run_times": ["r²SCAN and HSE06 on the channel's crystal (8 atoms): 8 s on 16 vCPUs (Intel Xeon).", "melt, quench and vibrations of the glass with PET-MAD, 6 runs (130 atoms): 1,259 to 3,785 s each on 4 vCPUs (AMD EPYC, Intel Xeon).", "r²SCAN relaxation of the glass in the DFT code, 5 runs (130 atoms): 117 to 394 s each on 16 vCPUs (AMD EPYC, Intel Xeon).", "levels of the glass in the DFT code, once with HSE06 and twice with dielectric-dependent PBE0, 5 runs (130 atoms): 137 to 277 s each on 16 vCPUs (AMD EPYC, Intel Xeon).", "r²SCAN relaxation of the glass in the DFT code, with no result: 255 s on 16 vCPUs (Intel Xeon).", "melt and quench of the insulator on the channel with PET-MAD, 10 runs (306 atoms): 851 to 1,942 s each on 16 vCPUs (AMD EPYC, Intel Xeon).", "r²SCAN relaxation of the stack in the DFT code, 10 runs (402 atoms): 151 to 547 s each on 16 vCPUs (AMD EPYC, Intel Xeon)."]}